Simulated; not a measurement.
{"formula": "YSc3", "space_group": "Pmmn", "property": "a calculation that gave no result", "of": {"calculation": "magnetocrystalline anisotropy", "settings": {"functional": "r2SCAN", "self-consistent": false}}, "method": {"name": "magnetocrystalline anisotropy, for the crystal as relaxed in r²SCAN", "program": "dft"}, "notes": ["The remaining notes are on the crystal's structure and ground state.", "r²SCAN can give a metal moments that are too large, or that the real one lacks, and can choose the wrong order."], "structure": {"origin_choice": 2, "cell": {"a": 5.459, "b": 6.76, "c": 5.867}, "sites": [["Y", "2a", 0.25, 0.25, 0.1609], ["Sc", "2b", 0.25, 0.75, 0.1815], ["Sc", "4e", 0.25, 0.0018, 0.662]], "relaxed_in": "r²SCAN", "starting_structure": "a calculated one from the Alexandria database"}, "ground_state": {"method": "r²SCAN", "program": "dft", "energy_above_hull_meV_per_atom": 26, "magnetic_order": "ferromagnetic"}, "notes_on_the_results": {"notes": ["The anisotropy is not settled, since the spins' response to spin–orbit coupling could not be solved."]}, "run_times": {"this_calculation": ["r²SCAN single point with force-theorem magnetic anisotropy, stopped by an error (8 atoms, 216 k-points, spin-polarised): 39 s on 16 vCPUs (Intel Xeon)."]}}